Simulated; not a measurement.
{"formula": "Ca8Zn2In", "space_group": "Imm2", "property": "relaxed structure and formation energy", "method": {"name": "r²SCAN", "program": "dft", "known_error": "On alloys and other crystals with few anions or none in our tests, it missed measured formation enthalpies by 0.05 eV per atom and volumes by 1.5% on average. Its competing phases and elements may have used any of our builds. Put on one zero, their energies agreed within 0.13 meV per atom in nine of ten, but about one magnetic run in fifty ended in another state."}, "notes": ["A learned potential took the relaxation's first steps, and DFT finished it. No distortion of lower symmetry was looked for, except any that an order of spins or orbitals brings, so the crystal may be unstable against one.", "The hull is built from a list of measured and predicted phases of these elements, in the same method. Most of those were relaxed by a learned potential and then loosely by DFT, which in a few left the potential's cell as it was.", "The states at the Fermi level are averaged over about 0.1 eV.", "A label such as Ca1 counts that element's sites, in the structure's order.", "The formation energy is relative to fcc Ca, hcp Zn and tetragonal In.", "Our list of phases has no other structure of this formula, so none was compared."], "caution": "Some of these results are doubtful; see the notes after them.", "structure": {"cell": {"a": 5.441, "b": 17.624, "c": 7.434}, "sites": [["Ca", "2a", 0, 0, 0], ["Ca", "2b", 0, 0.5, 0.2013], ["Ca", "4d", 0, 0.1586, 0.6289], ["Ca", "4d", 0, 0.2111, 0.0944], ["Ca", "4d", 0, 0.3975, 0.7796], ["Zn", "4d", 0, 0.3379, 0.3864], ["In", "2a", 0, 0, 0.4236]], "relaxed_in": "r²SCAN", "before_relaxation": {"source": "a calculated one from the Alexandria database", "space_group": "Imm2", "cell": {"a": 5.419, "b": 17.545, "c": 7.534}, "sites": [["Ca", "2a", 0, 0, 0], ["Ca", "2b", 0, 0.5, 0.1961], ["Ca", "4d", 0, 0.1585, 0.6282], ["Ca", "4d", 0, 0.2108, 0.0939], ["Ca", "4d", 0, 0.396, 0.783], ["Zn", "4d", 0, 0.3375, 0.3873], ["In", "2a", 0, 0, 0.4201]]}}, "values": {"formation_energy_eV_per_atom": -0.203, "energy_above_hull_meV_per_atom": 31, "cohesive_energy_eV_per_atom": 2.2, "band_gap_eV": 0.0, "states_at_fermi_level_per_eV_per_atom": 0.63, "unenhanced_sommerfeld_coefficient_mJ_per_K2_per_mol_of_atoms": 1.48, "density_g_per_cm3": 2.64, "volume_Å3_per_atom": 32.4, "magnetic_order": "ferromagnetic", "kind_of_order_is_decided_in_this_method": false, "net_moment_μB_per_formula_unit": 1.0, "dimensions_of_bonding": 3, "is_polar": true, "nearest_neighbours_Å": {"Ca–Zn": 3.11, "Ca–In": 3.15}, "neighbours": {"Ca1": "1 In at 3.15 Å and 10 Ca at 3.51 to 3.93 Å", "Ca2": "2 Zn at 3.17 Å, 2 In at 3.42 Å and 8 Ca (2 at 3.51, 2 at 3.62 and 4 at 3.94 Å)", "Ca3": "1 In at 3.18 Å, 3 Zn (2 at 3.33 and 1 at 3.64 Å) and 9 Ca at 3.57 to 4.08 Å", "Ca4": "3 Zn (1 at 3.12 and 2 at 3.25 Å) and 8 Ca at 3.57 to 4.08 Å", "Ca5": "1 Zn at 3.11 Å, 2 In at 3.44 Å and 9 Ca at 3.60 to 4.03 Å", "Zn": "8 Ca at 3.11 to 3.64 Å", "In": "9 Ca at 3.15 to 3.44 Å"}, "lowest_mixture_of_other_formulas": [{"formula": "Ca2Zn", "space_group": "I4/mmm", "share_of_atoms": 0.545, "formation_energy_eV_per_atom": -0.171, "structure_is_by_analogy": true}, {"formula": "Ca8In3", "space_group": "P-1", "share_of_atoms": 0.333, "formation_energy_eV_per_atom": -0.423, "structure_is_from": "the Materials Project"}, {"formula": "Ca", "share_of_atoms": 0.121}], "energy_above_that_mixture_meV_per_atom": 31}, "notes_on_the_results": {"notes": ["A rougher run with slight opposed spins ended close enough in energy to parallel spins that those may not be the lowest, so the kind of order isn't decided.", "DFT often gives a metal weak moments that the real one lacks, so this one's may not be real."]}, "run_times": {"relaxation_and_ground_state": ["The learned potential PET-MAD, first guess at the structure, which DFT may not use (11 atoms): 17 s on 4 vCPUs (AMD EPYC).", "r²SCAN single point, 6 runs (11 atoms): from 24 s (96 k-points, light settings) to 87 s (24 k-points, spin-polarised) on 4 vCPUs, summing to 5.0 min.", "r²SCAN single point, 7 runs (spin-polarised): from 21 s (11 atoms, 128 k-points, light settings) to 67 s (22 atoms, 64 k-points, light settings) on 16 vCPUs (AMD EPYC), summing to 5.0 min.", "r²SCAN relaxation, 2 runs (11 atoms, 135 k-points, 5 steps): 15 s and 57 s (spin-polarised) on 16 vCPUs (AMD EPYC).", "r²SCAN single point with band energies (11 atoms, 240 k-points, bands at 110 k-points, spin-polarised): 83 s on 16 vCPUs (AMD EPYC).", "Together these used 2.4 vCPU-hours."]}}